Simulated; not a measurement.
{"formula": "Hf2ZrZn6", "space_group": "P6/mmm", "property": "relaxed structure and formation energy", "method": {"name": "r²SCAN", "program": "dft", "known_error": "On alloys and other crystals with few anions or none in our tests, it missed measured formation enthalpies by 0.05 eV per atom and volumes by 1.5% on average. Its competing phases and elements may have used any of our builds. Put on one zero, their energies agreed within 0.13 meV per atom in nine of ten, but about one magnetic run in fifty ended in another state."}, "notes": ["A learned potential took the relaxation's first steps, and DFT finished it. No distortion of lower symmetry was looked for, except any that an order of spins or orbitals brings, so the crystal may be unstable against one.", "The values with spin–orbit coupling rest on a further run, with no atom moved. All the others leave it out.", "The hull is built from a list of measured and predicted phases of these elements, in the same method. Most of those were relaxed by a learned potential and then loosely by DFT, which in a few left the potential's cell as it was.", "In our tests the cohesive energies of 22 transition metals missed by 0.4 eV per atom on average, and a compound carries its elements' errors in proportion.", "The states at the Fermi level are averaged over about 0.1 eV.", "The formation energy is relative to hcp Hf, ω-Zr (lower in r²SCAN than its usual form) and hcp Zn.", "Our list of phases has no other structure of this formula, so none was compared."], "values": {"formation_energy_eV_per_atom": -0.302, "energy_above_hull_meV_per_atom": 14, "cohesive_energy_eV_per_atom": 3.33, "band_gap_eV": 0.0, "states_at_fermi_level_per_eV_per_atom": 0.61, "unenhanced_sommerfeld_coefficient_mJ_per_K2_per_mol_of_atoms": 1.44, "density_g_per_cm3": 9.3, "volume_Å3_per_atom": 16.67, "magnetic_order": "none", "formation_energy_with_spin_orbit_eV_per_atom": -0.302, "band_gap_with_spin_orbit_eV": 0.0, "states_at_fermi_level_with_spin_orbit_per_eV_per_atom": 0.61, "dimensions_of_bonding": 3, "is_polar": false, "nearest_neighbours_Å": {"Zn–Zn": 2.45, "Hf–Zn": 2.93, "Zr–Zn": 2.93}, "neighbours": {"Hf": "12 Zn at 2.93 Å and 2 Hf at 3.17 Å", "Zr": "12 Zn at 2.93 Å and 2 Zr at 3.17 Å", "Zn": "5 Zn (1 at 2.45, 2 at 2.47 and 2 at 3.17 Å), 4 Hf at 2.93 Å and 2 Zr at 2.93 Å"}, "lowest_mixture_of_other_formulas": [{"formula": "HfZn2", "space_group": "Fd-3m", "share_of_atoms": 0.667, "formation_energy_eV_per_atom": -0.288, "structure_is_from": "the Materials Project"}, {"formula": "ZrZn2", "space_group": "Fd-3m", "share_of_atoms": 0.333, "formation_energy_eV_per_atom": -0.374, "structure_is_from": "the Materials Project"}], "energy_above_that_mixture_meV_per_atom": 14}, "structure": {"cell": {"a": 7.395, "c": 3.167}, "sites": [["Hf", "2c", "1/3", "2/3", 0], ["Zr", "1a", 0, 0, 0], ["Zn", "6k", 0.3341, 0, 0.5]], "relaxed_in": "r²SCAN", "before_relaxation": {"source": "a calculated one from the Alexandria database", "space_group": "P6/mmm", "cell": {"a": 7.509, "c": 3.15}, "sites": [["Hf", "2c", "1/3", "2/3", 0], ["Zr", "1a", 0, 0, 0], ["Zn", "6k", 0.3342, 0, 0.5]]}}, "notes_on_the_results": {"notes": ["The relaxed crystal is itself among the listed phases, one from Alexandria.", "No lower state came from starting with parallel or opposed spins."]}, "run_times": {"relaxation_and_ground_state": ["The learned potential PET-MAD, first guess at the structure, which DFT may not use (9 atoms): 11 s on 4 vCPUs (AMD EPYC).", "r²SCAN single point, 10 runs: from 9 s (9 atoms, 275 k-points, light settings) to 32 s (18 atoms, 150 k-points, spin-polarised, light settings) on 4 vCPUs (AMD EPYC), summing to 2.4 min.", "r²SCAN single point, 2 runs (18 atoms, spin-polarised, light settings): 20 s (216 k-points) and 23 s (198 k-points) on 16 vCPUs (AMD EPYC).", "r²SCAN relaxation (9 atoms, 300 k-points, 5 steps): 16 s on 4 vCPUs (AMD EPYC).", "r²SCAN single point with band energies (9 atoms, 324 k-points, bands at 152 k-points): 10 s on 16 vCPUs (AMD EPYC).", "r²SCAN single point with density of states (9 atoms, 144 k-points, 1,152-point k-mesh for the density of states): 19 s on 4 vCPUs (AMD EPYC).", "r²SCAN+SOC single point with density of states (9 atoms, 144 k-points, 1,152-point k-mesh for the density of states): 18 s on 16 vCPUs (Intel Xeon).", "Together these used 32 vCPU-minutes."]}}